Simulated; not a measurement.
{"formula": "SrMg5Ni2", "space_group": "Immm", "property": "orbital make-up of the electronic states", "method": {"name": "r²SCAN, with Löwdin's projections of the states", "program": "our DFT code", "known_error": "In our tests on 61 crystals, our DFT code and VASP agreed within 0.05 eV on a centre and 1 point on a share nine times in ten, but another choice of orbitals often changes a share by 10 to 60% of itself, and typically moves a centre by 0.1 eV, or by 0.3 for an early metal's d and 0.7 for a metal's p."}, "notes": ["Our DFT code projects the states on free atoms' orbitals, made orthogonal by Löwdin's method, and our own script averages over energy, so counts and shares are approximate.", "A shell's centre is the mean energy of the middle 80% of its filled states, over all its element's atoms, and its marks are the means around their 10% and 90% points. Its count includes its share of the bonds, so a formally empty shell has one too.", "Energies are from the Fermi level, and states are counted down to −12 eV. A shell may have gaps between its marks, so its centre is a mean and needn't be a level. Weight in a distant band can pull a mark far out, and the centre too.", "Densities of states are of both spins, and are converged to about 5%, except beside narrow peaks and in dips. Those at the Fermi level are averaged over about 0.1 eV, so beside a steep edge they take in its tail.", "The empty d shell of Sr is projected on for the shares, and not for the counts.", "The d shell of Sr is wide enough to take in part of the neighbours' states, so its weight at the Fermi level can be too high."], "caution": "Some of these results are doubtful; see the notes after them.", "values": {"filled_shells": {"Ni 3d": {"electrons_per_atom": 9.2, "centre_eV": -1.43, "lower_mark_eV": -2.0, "upper_mark_eV": -0.9}}, "states_at_the_fermi_level_per_eV_per_atom": 0.63, "mean_states_per_eV_per_atom_in_ranges_from_the_fermi_level": {"−1.5 to 0 eV": 1.29, "−0.3 to 0 eV": 0.53, "0 to 0.3 eV": 0.56, "0 to 1.5 eV": 0.49}, "shares_at_the_fermi_level_percent": {"Ni 3d": 22, "Sr 4d": 19, "the rest": 59}, "states_at_the_fermi_level_per_eV_per_atom_of_its_element": {"Sr 4d": 0.96, "Ni 3d": 0.56}}, "structure": {"cell": {"a": 4.268, "b": 7.972, "c": 10.19}, "sites": [["Sr", "2a", 0, 0, 0], ["Mg", "2d", 0.5, 0, 0.5], ["Mg", "8l", 0, 0.1843, 0.3322], ["Ni", "4j", 0.5, 0, 0.252]], "relaxed_in": "r²SCAN", "starting_structure": "a calculated one from the Alexandria database"}, "ground_state": {"method": "r²SCAN", "program": "our DFT code", "energy_above_hull_meV_per_atom": 81, "magnetic_order": "none"}, "notes_on_the_results": {"notes": ["Within 1.5 eV of the Fermi level the density of states, per eV and atom and averaged over about 0.1 eV, is highest (4.16) at −1.35 eV. It stays above half of that from −1.63 to −1.18 eV, which reaches beyond those 1.5 eV. Within 1.5 eV of the Fermi level it is lowest (0.30) at the upper end of that range.", "The rest of the states lies in shells that aren't named, such as most elements' outer s, or in no orbital, as between the atoms. At the Fermi level it is so large that the named shells are a poor description. Most metals' empty p shells aren't projected on, so their neighbours' counts and shares take in part of that weight."]}, "run_times": {"this_property": ["Our DFT code, r²SCAN single point with density of states, 2 runs (8 atoms, 10×10×10 k-mesh, 18×18×18 k-mesh for the density of states): 46 to 48 s each on 16 vCPUs (AMD EPYC).", "Of these, the runs added for the analysis of the shells (methods run: r²SCAN) used 13 vCPU-minutes.", "Of these, the runs added for the analysis of the Fermi level (methods run: r²SCAN) used 12 vCPU-minutes.", "A calculation may also rest on runs that weren't added for it."]}}